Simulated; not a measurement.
{"formula": "SiS2", "space_group": "P-3m1", "property": "surface energy and band edges", "of": {"face": "(0 0 0 1)", "termination": "S, with Si at 1.31 Å beneath it as cut"}, "method": {"name": "r²SCAN+rVV10 on a slab, with HSE06 for the band edges that are marked so", "program": "dft", "known_error": "In our tests on ten faces, ionisation energies were on average 0.4 eV off in HSE06 and 0.8 in r²SCAN, and up to 1.1 and 1.7 too low (MgO), and seven faces' affinities 0.3 and 0.4 eV off on average, and up to 0.9 and 1.2; the surface energy is untested."}, "notes": ["Layers, chains or molecules can stay where the learned potential left them, with forces under the limit, so the outer atoms' moves are unsure.", "The cut breaks no bond between nearest neighbours.", "The slab is bare and stoichiometric. A learned potential (PET-OMat) chose its cut and starting positions, from which r²SCAN+rVV10 relaxed it, with its middle held. A reconstruction may have been missed.", "The remaining notes are on the crystal's structure and ground state.", "The gap in r²SCAN+rVV10 is typically 20 to 30% too narrow, by our tests."], "caution": "The crystal's structure or ground state is in some doubt; see the notes after the results.", "values": {"surface_energy_J_per_m2": 0.15, "cleavage_energy_meV_per_A2": 18.9, "ionisation_energy_eV": 6.73, "electron_affinity_eV": 5.03, "ionisation_energy_hse06_eV": 7.03, "electron_affinity_hse06_eV": 4.81, "gap_at_face_eV": 1.7, "tensile_surface_stress_averaged_over_directions_N_per_m": -0.1, "outer_atoms_move_out_from_slab_middle_A": {"S": 0.0}}, "structure": {"cell": {"a": 3.281, "c": 5.894}, "sites": [["Si", "1a", 0, 0, 0], ["S", "2d", "1/3", "2/3", 0.2229]], "relaxed_in": "r²SCAN+rVV10", "starting_structure": "a calculated one from the Open Quantum Materials Database", "slab": {"atoms": 12, "thickness_A": 23.6, "surface_cell": {"a": 3.28, "b": 3.28, "gamma": 120.0}}}, "ground_state": {"method": "r²SCAN+rVV10", "program": "dft", "energy_above_hull_meV_per_atom": 98, "magnetic_order": "none"}, "notes_on_the_results": {"notes": ["The remaining notes are on the crystal's structure and ground state.", "The crystal lies 98 meV per atom above another structure of this formula, one from the Materials Project in space group P2_1/c.", "Another structure of this formula, a measured one (COD 1010272) in space group Ibam, whose strongest bonds, judged by their lengths, form chains, lies 91 meV per atom below the crystal."]}, "run_times": {"this_property": ["The learned potential PET-OMat, first guess at the structure, which DFT may not use (3 atoms): 8 s on 4 vCPUs (Intel Xeon).", "The learned potential PET-OMat, screening and relaxations of candidate slabs (at most 128 atoms, 13 faces): 42 s on 16 vCPUs (Intel Xeon).", "r²SCAN+rVV10 relaxation in a fixed cell (9 atoms, 25 k-points, cell with vacuum, 3 steps): 7 s on 4 vCPUs (Intel Xeon Platinum 8488C).", "r²SCAN+rVV10 single point, 2 runs: 5 s (9 atoms, 49 k-points, cell with vacuum) and 7 s (3 atoms, 245 k-points) on 4 vCPUs (Intel Xeon).", "r²SCAN+rVV10 relaxation in a fixed cell (12 atoms, 25 k-points, cell with vacuum, 2 steps): 8 s on 4 vCPUs (AMD EPYC).", "r²SCAN+rVV10 single point, 2 runs (cell with vacuum): 5 s (9 atoms, 16 k-points) and 7 s (12 atoms, 49 k-points) on 4 vCPUs (AMD EPYC).", "r²SCAN+rVV10 single point with band energies, 2 runs: 5 s (3 atoms, 196 k-points, bands at 1 k-point) and 12 s (12 atoms, 49 k-points, bands at 19 k-points, cell with vacuum) on 4 vCPUs (AMD EPYC).", "HSE06 single point with band energies (3 atoms, 196 k-points, bands at 4 k-points): 7 s on 16 vCPUs (AMD EPYC).", "HSE06 single point (9 atoms, 16 k-points, cell with vacuum): 6 s on 16 vCPUs (AMD EPYC).", "Together these used 19 vCPU-minutes."]}}